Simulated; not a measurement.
{"formula": "RbAg3Se2", "space_group": "C2/m", "property": "orbital make-up of the electronic states", "method": {"name": "r²SCAN, with Löwdin's projections of the states", "program": "our DFT code", "known_error": "In our tests on 61 crystals, our DFT code and VASP agreed within 0.05 eV on a centre and 1 point on a share nine times in ten, but another choice of orbitals often changes a share by 10 to 60% of itself, and typically moves a centre by 0.1 eV, or by 0.3 for an early metal's d and 0.7 for a metal's p."}, "notes": ["Our DFT code projects the states on free atoms' orbitals, made orthogonal by Löwdin's method, and our own script averages over energy, so counts and shares are approximate.", "A shell's centre is the mean energy of the middle 80% of its filled states, over all its element's atoms, and its marks are the means around their 10% and 90% points. Its count includes its share of the bonds, so a formally empty shell has one too.", "Energies are from the valence-band top, and states are counted down to −12 eV, or −17 for Rb 4p and Se 4p. A shell may have gaps between its marks, so its centre is a mean and needn't be a level. Weight in a distant band can pull a mark far out, and the centre too.", "The shares of the highest filled and the lowest empty state are means over any states that are degenerate with them. Those within 0.3 eV can differ, since a flatter band nearby can outweigh that state.", "These states are calculated without spin–orbit coupling, which would split Rb 4p and Se 4p.", "The remaining notes are on the crystal's structure and ground state.", "r²SCAN puts Cu's and Ag's filled d levels too high, so such a compound's gap is typically 0.6 to 1.1 eV too narrow, and can close."], "caution": "Some of these results are doubtful; see the notes after them.", "structure": {"cell": {"a": 16.639, "b": 4.396, "c": 8.995, "beta": 113.53}, "sites": [["Rb", "4i", 0.1351, 0, 0.0476], ["Ag", "4i", 0.0585, 0, 0.406], ["Ag", "4i", 0.3112, 0, 0.561], ["Ag", "4i", 0.4094, 0, 0.3585], ["Se", "4i", 0.1992, 0, 0.6996], ["Se", "4i", 0.4799, 0, 0.7808]], "relaxed_in": "r²SCAN", "starting_structure": "a measured one from the Crystallography Open Database"}, "values": {"filled_shells": {"Rb 4p": {"electrons_per_atom": 6.0, "centre_eV": -11.35, "lower_mark_eV": -11.4, "upper_mark_eV": -11.3}, "Ag 4d": {"electrons_per_atom": 9.8, "centre_eV": -3.98, "lower_mark_eV": -5.1, "upper_mark_eV": -2.4}, "Se 4p": {"electrons_per_atom": 5.0, "centre_eV": -2.53, "lower_mark_eV": -5.1, "upper_mark_eV": -0.6}}, "shares_within_0.3_eV_of_the_valence_band_top_percent": {"Se 4p": 72, "Ag 4d": 25, "the rest": 3}, "shares_within_0.3_eV_of_the_conduction_band_bottom_percent": {"Se 4p": 34, "Ag 4d": 6, "the rest": 60}, "shares_of_the_highest_filled_state_percent": {"Se 4p": 77, "Ag 4d": 22, "the rest": 1}, "shares_of_the_lowest_empty_state_percent": {"Se 4p": 25, "Ag 4d": 6, "the rest": 69}}, "ground_state": {"method": "r²SCAN", "program": "our DFT code", "energy_above_hull_meV_per_atom": 0, "magnetic_order": "none"}, "notes_on_the_results": {"notes": ["The highest energy at which Rb 4p holds most of the states is −11.19 eV, and the next band begins 5.60 eV above that.", "The rest of the states lies in shells that aren't named, such as most elements' outer s, or in no orbital, as between the atoms. At the conduction-band bottom it is so large that the named shells are a poor description. Most metals' empty p shells aren't projected on, so their neighbours' counts and shares take in part of that weight.", "The remaining notes are on the crystal's structure and ground state.", "Learned potentials relaxed some other structures of this formula and put them higher, and DFT didn't calculate them, so one may still be lower."]}, "run_times": {"this_property": ["Our DFT code, r²SCAN single point with density of states (12 atoms, 196 k-points, 1,183-point k-mesh for the density of states): 58 s on 16 vCPUs (AMD EPYC)."]}}